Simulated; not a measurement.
{"formula": "YMnO3", "space_group": "Pnma", "property": "relaxed structure and formation energy", "method": {"name": "r²SCAN+U (U = 1.7 eV on Mn)", "program": "dft", "known_error": "On oxides and halides with a U in our tests, it missed measured formation enthalpies by 0.03 eV per atom and volumes by 1% on average. Its competing phases and elements may have used one too. Put on one zero, their energies agreed within 0.13 meV per atom in nine of ten, but about one magnetic run in fifty ended in another state."}, "notes": ["A learned potential took the relaxation's first steps, and DFT finished it. No distortion of lower symmetry was looked for, except any that an order of spins or orbitals brings, so the crystal may be unstable against one.", "The hull is built from a list of measured and predicted phases of these elements, in the same method. Most of those were relaxed by a learned potential and then loosely by DFT, which in a few left the potential's cell as it was.", "The energies of the metals with a U, and of O₂, F₂ and Cl₂, each have a shift that is fitted to measured formation enthalpies.", "A label such as O1 counts that element's sites, in the structure's order.", "The formation energy is relative to hcp Y (ferromagnetic in r²SCAN, unlike the real metal; the moments lower that metal by about 40 meV per Y atom), Mn's fitted energy and O₂'s fitted energy.", "A real form can lie above another if it is made at high pressure or temperature. DFT can also misrank two forms, as r²SCAN puts rutile above anatase, and hcp Co above bcc.", "In our tests on oxides, the gap in r²SCAN with a U missed measured ones by 0.5 eV on average, and was about as often too wide as too narrow.", "r²SCAN+U can choose the wrong magnetic order, or give one to a crystal that really has none."], "caution": "Some of these results are doubtful; see the notes after them.", "values": {"formation_energy_eV_per_atom": -3.04, "energy_above_hull_meV_per_atom": 7, "band_gap_eV": 0.54, "gap_is_direct": true, "least_direct_gap_eV": 0.54, "density_g_per_cm3": 5.6, "volume_Å3_per_atom": 11.38, "magnetic_order": "ferromagnetic", "kind_of_order_is_decided_in_this_method": true, "net_moment_μB_per_formula_unit": 4.0, "dimensions_of_bonding": 3, "is_polar": false, "nearest_neighbours_Å": {"Mn–O": 1.91, "Y–O": 2.25}, "neighbours": {"Y": "8 O at 2.25 to 2.58 Å [1 more O at 3.23 Å]", "Mn": "6 O (2 at 1.91, 2 at 1.96 and 2 at 2.22 Å) [MnO₆ octahedron, uneven bonds, angles 85 to 95°]", "O1": "2 Mn at 1.96 Å (141° apart) and 2 Y at 2.25 and 2.31 Å", "O2": "2 Mn at 1.91 and 2.22 Å and 3 Y (1 at 2.29, 1 at 2.51 and 1 at 2.58 Å)"}, "shortest_distances_of_other_pairs_Å": {"Y–Mn": 3.06, "Mn–Mn": 3.69, "Y–Y": 3.81}, "lowest_mixture_of_other_formulas": [{"formula": "Y2O3", "space_group": "Ia-3", "share_of_atoms": 0.4, "formation_energy_eV_per_atom": -3.96, "structure_is_from": "the Materials Project"}, {"formula": "YMn2O5", "space_group": "Pbam", "share_of_atoms": 0.32, "formation_energy_eV_per_atom": -2.673, "structure_is_from": "the Materials Project"}, {"formula": "Mn3O4", "space_group": "I4_1/amd", "share_of_atoms": 0.28, "formation_energy_eV_per_atom": -2.061}], "energy_above_that_mixture_meV_per_atom": -23}, "measured": ["The measured magnetic order is antiferromagnetic, in an E-type pattern, by magnetic susceptibility and x-ray diffraction, on a single crystal, at low temperature (Okuyama et al., arXiv:1107.2467, 2011).", "The measured ordered moment of its Mn atoms is 3.89 μB, the amplitude of a sinusoidal modulation, at 1.7 K, by neutron diffraction, on a polycrystal (Martínez and co-authors).", "The measured Néel temperature is 42 K, by magnetic susceptibility, on a single crystal (Okuyama et al., arXiv:1107.2467, 2011).", "A real order can be non-collinear, or repeat over a longer distance than any of the few arrangements that are calculated.", "An ordered moment that is measured by neutrons includes the orbital part, and in an antiferromagnet is lowered by zero-point fluctuations of the spins, while a calculated one is the spin within a sphere.", "Measured on YMnO3 (hexagonal, P63cm): density 5.14 g/cm³ (single crystal).", "Measured on YMnO3 (hexagonal, P63cm): optical gap 1.28 eV (single crystal, 298 K, absorption edge).", "Measured on YMnO3 (P63cm): optical gap 1.35 eV (powder, absorption edge).", "Measured on YMnO3 (hexagonal, P63cm): saturation moment per atom 0.04 μB (in a saturating field, average per Mn over oxygen-deficient strained film on Al2O3 with coexisting ferromagnetic and antiferromagnetic regions, SQUID magnetometry).", "Measured on YMnO3 (P63cm): volume 12.37 Å³/atom (180 K, diffraction).", "Measured on YMnO3 (P63cm): volume 12.41 Å³/atom (293 K, diffraction)."], "structure": {"cell": {"a": 5.834, "b": 7.388, "c": 5.279}, "sites": [["Y", "4c", 0.0831, 0.25, 0.4822], ["Mn", "4a", 0, 0, 0], ["O", "4c", 0.4602, 0.25, 0.6146], ["O", "8d", 0.1731, 0.5544, 0.7017]], "relaxed_in": "r²SCAN+U (U = 1.7 eV on Mn)", "before_relaxation": {"source": "a calculated one from the Materials Project", "space_group": "Pnma", "cell": {"a": 5.889, "b": 7.496, "c": 5.336}, "sites": [["Y", "4c", 0.0829, 0.25, 0.4818], ["Mn", "4a", 0, 0, 0], ["O", "4c", 0.4584, 0.25, 0.6169], ["O", "8d", 0.1728, 0.5557, 0.6999]]}}, "notes_on_the_results": {"notes": ["Through its 8 O, Y shares faces with 2 Mn, edges with 4 Y and 4 Mn, and corners with 6 Y and 2 Mn. Through its 6 O, Mn shares faces with 2 Y, edges with 4 Y, and corners with 2 Y and 6 Mn (Mn–O–Mn 141 to 144°).", "The crystal lies 7 meV per atom above another structure of this formula, a measured one (COD 2011820) in space group P6_3cm. That structure has a formation energy of −3.046 eV per atom and 12.5 Å³ per atom, and is listed with 30 atoms in its primitive cell. On its own mesh of k-points, that structure's gap is 1.3 eV in r²SCAN+U (a full calculation may find another magnetic order, and a gap that differs by about 1 eV).", "The relaxed crystal is itself among the listed phases, one from the Materials Project, and the Materials Project or the COD lists a sample in its space group.", "The gap depends on the magnetic order: on the k-points of the final runs in r²SCAN+U, an order with opposed spins at +4.5 meV per Mn has a gap about 0.9 eV wider than the given order's.", "Occupations of the d shells' natural orbitals, out of 1 for each spin, with U = 1.7 eV on Mn: Mn, majority 1.00, 0.99 × 2, 0.96, 0.50 and minority 0.24, 0.14, 0.09, 0.08, 0.06.", "The electrons with a U may settle in several states, and this is the lowest that a search found in this cell.", "The band gap is direct, at a point near k = (0, 0, 0.21). Both edges of the gap belong to the majority spin. Here k is in the reciprocal axes of the conventional cell."]}, "run_times": {"relaxation_and_ground_state": ["r²SCAN+U single point, 8 runs (20 atoms, spin-polarised): from 10 s (24 k-points, light settings) to 22 s (96 k-points, light settings) on 4 vCPUs (AMD EPYC), summing to 2.3 min.", "r²SCAN+U single point, 23 runs (spin-polarised): from 9 s (20 atoms, 90 k-points, light settings) to 64 s (40 atoms, 96 k-points) on 16 vCPUs (AMD EPYC), summing to 10 min.", "r²SCAN+U search for the lowest filling of the orbitals, 2 runs (20 atoms, 18 k-points, spin-polarised, light settings): 12 to 14 s each on 4 vCPUs (AMD EPYC).", "r²SCAN+U relaxation, 4 runs (spin-polarised): from 18 s (20 atoms, 90 k-points, 6 steps) to 1.9 min (40 atoms, 96 k-points, 5 steps) on 16 vCPUs (AMD EPYC), summing to 3.2 min.", "r²SCAN+U single point with band energies, 3 runs (20 atoms, 192 k-points, spin-polarised): from 13 s (bands at 7 k-points) to 36 s (bands at 127 k-points) on 16 vCPUs (AMD EPYC), summing to 66 s.", "Together these used 4.1 vCPU-hours."]}}